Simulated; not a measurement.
{"formula": "Ti5Mn4Pd", "space_group": "P4/mmm", "property": "orbital make-up of the electronic states", "method": {"name": "r²SCAN, with Löwdin's projections of the states", "program": "our DFT code", "known_error": "In our tests on 61 crystals, our DFT code and VASP agreed within 0.05 eV on a centre and 1 point on a share nine times in ten, but another choice of orbitals often changes a share by 10 to 60% of itself, and typically moves a centre by 0.1 eV, or by 0.3 for an early metal's d and 0.7 for a metal's p."}, "notes": ["Our DFT code projects the states on free atoms' orbitals, made orthogonal by Löwdin's method, and our own script averages over energy, so counts and shares are approximate.", "A shell's centre is the mean energy of the middle 80% of its filled states, over all its element's atoms, and its marks are the means around their 10% and 90% points. Its count includes its share of the bonds, so a formally empty shell has one too.", "Energies are from the Fermi level, and states are counted down to −12 eV, or −17 for Ti 3d. A shell may have gaps between its marks, so its centre is a mean and needn't be a level. Weight in a distant band can pull a mark far out, and the centre too.", "Densities of states are of both spins, and are converged to about 5%, except beside narrow peaks and in dips. Those at the Fermi level are averaged over about 0.1 eV, so beside a steep edge they take in its tail.", "The rest of the states lies in shells that aren't named, such as most elements' outer s, or in no orbital, as between the atoms. Most metals' empty p shells aren't projected on, so their neighbours' counts and shares take in part of that weight.", "The remaining notes are on the crystal's structure and ground state.", "r²SCAN can give a metal moments that are too large, or that the real one lacks, and can choose the wrong order."], "caution": "The crystal's structure or ground state is in some doubt; see the notes after the results.", "values": {"filled_shells": {"Ti 3d": {"electrons_per_atom": 2.9, "centre_eV": -1.88, "lower_mark_eV": -3.8, "upper_mark_eV": -0.5}, "Mn 3d": {"electrons_per_atom": 6.0, "centre_eV": -1.73, "lower_mark_eV": -3.0, "upper_mark_eV": -0.6}, "Pd 4d": {"electrons_per_atom": 9.2, "centre_eV": -4.18, "lower_mark_eV": -5.2, "upper_mark_eV": -2.5}}, "states_at_the_fermi_level_per_eV_per_atom": 0.48, "mean_states_per_eV_per_atom_in_ranges_from_the_fermi_level": {"−1.5 to 0 eV": 1.25, "−0.3 to 0 eV": 0.7, "0 to 0.3 eV": 0.48, "0 to 1.5 eV": 0.83}, "shares_at_the_fermi_level_percent": {"Mn 3d": 40, "Ti 3d": 38, "Pd 4d": 2, "the rest": 20}, "states_at_the_fermi_level_per_eV_per_atom_of_its_element": {"Ti 3d": 0.37, "Mn 3d": 0.47, "Pd 4d": 0.11}}, "structure": {"cell": {"a": 3.016, "c": 15.242}, "sites": [["Ti", "1a", 0, 0, 0], ["Ti", "2g", 0, 0, 0.2014], ["Ti", "2g", 0, 0, 0.3876], ["Mn", "2h", 0.5, 0.5, 0.0983], ["Mn", "2h", 0.5, 0.5, 0.2996], ["Pd", "1d", 0.5, 0.5, 0.5]], "relaxed_in": "r²SCAN", "starting_structure": "a calculated one from the Open Quantum Materials Database"}, "ground_state": {"method": "r²SCAN", "program": "our DFT code", "energy_above_hull_meV_per_atom": 0, "magnetic_order": "antiferromagnetic", "kind_of_order_is_decided_in_this_method": false}, "notes_on_the_results": {"notes": ["Within 1.5 eV of the Fermi level the density of states, per eV and atom and averaged over about 0.1 eV, is highest (1.85) at −1.45 eV. Within 1.5 eV of the Fermi level it is lowest (0.45) at +0.10 eV.", "The remaining notes are on the crystal's structure and ground state.", "The magnetic order is undecided, since the lowest states are too close to rank with confidence."]}, "run_times": {"this_property": ["Our DFT code, r²SCAN single point with density of states (20 atoms, 432 k-points, 1,452-point k-mesh for the density of states, spin-polarised): 3.5 min on 16 vCPUs (AMD EPYC)."]}}